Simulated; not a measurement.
{"formula": "Y3BiP2", "space_group": "P-3m1", "property": "optical response and colour of a metal", "method": {"name": "r²SCAN+rVV10", "program": "dft", "known_error": "In our tests on 21 metals, its reflectance near 633 nm missed the measured one by 4 percentage points in the median, but by 19 to 28 in copper, TiN and AuAl₂, and in an earlier test by 38 in VN."}, "notes": ["The spectrum is that of independent particles, without local fields or spin–orbit coupling. The free electrons' damping isn't calculated, but taken as 0.1 eV. The transitions between bands are smeared by 0.1 eV, and their lifetimes, which would smooth peaks and dips, are left out.", "A reflectance is a flat surface's at normal incidence, and the colour is that of its mirror reflection in daylight. They and ε are means over polarisations. The film is free-standing and has that mean ε, and the sunlight is AM1.5G. The sphere is far smaller than the wavelength, and a value for a range is a mean over photon energy.", "The lowest plasmon is taken as the first energy at which ε₁ rises through zero with an ε₂ under 2, or under 5 if that zero is sharp. The strongest peak of energy loss can lie far higher. Over 8 eV ε₁ often grazes zero, so the plasmon can be many eV wide, and another zero could have counted. Its energy hasn't been tested against measurement."], "values": {"unscreened_plasma_energy_of_free_electrons_eV": 2.79, "least_unscreened_plasma_energy_over_polarisations_eV": 1.69, "polarisation_of_plasmon_and_onset": "across c", "lowest_plasmon_eV": 15.86, "interband_onset_eV": null, "reflectance_percent": {"450 nm": 35, "550 nm": 39, "633 nm": 40, "650 nm": 41}, "permittivity_at_633_nm": {"ε1": 8.0, "ε2": 13}, "interband_ε2": {"0.5 eV": 16, "0.75 eV": 7.8, "1 eV": 6.0, "1.25 eV": 7.6, "1.5 eV": 7.9, "2 eV": 12, "3 eV": 9.6, "5 eV": 9.7}, "colour_CIELAB": {"L*": 69, "a*": 1, "b*": 5, "C*": 5}, "sunlight_absorbed_by_an_opaque_piece_percent": 61, "daylight_through_a_10_nm_film_percent": 36, "width_of_hyperbolic_range_eV": 0.09, "absorption_of_a_small_sphere_in_water_um2_per_um3": {"400 to 700 nm": 14, "700 to 1350 nm": 6.1}, "mean_interband_ε2_from_800_to_2500_nm": 8.2}, "structure": {"cell": {"a": 4.098, "c": 10.394}, "sites": [["Y", "1a", 0, 0, 0], ["Y", "2d", "1/3", "2/3", 0.3044], ["Bi", "1b", 0, 0, 0.5], ["P", "2d", "1/3", "2/3", 0.844]], "relaxed_in": "r²SCAN+rVV10", "starting_structure": "a calculated one from the Open Quantum Materials Database"}, "ground_state": {"method": "r²SCAN+rVV10", "program": "dft", "energy_above_hull_meV_per_atom": 36, "magnetic_order": "none"}, "notes_on_the_results": {"notes": ["The free electrons' plasma energy is 2.79 eV (3.2 across c and 1.7 along c). The plasmon is given for light polarised across c, where the crystal conducts best. That polarisation's ε₁ first rises through zero at 1.02 eV, but with an ε₂ of 6.1 that is too damped to count as a plasmon. The lowest zero that is sharp, or has little loss, is the plasmon at 15.86 eV.", "Up to 8 eV, the mean ε₂ of the transitions between bands has local peaks of 16 at 0.5 eV and 13 at 1.8 eV. For light polarised across c, the ε₂ of the transitions between bands is already over 1 at 0.3 eV, the lowest energy that is looked at, so no onset is given. A clear window, in which it stays under 1 just above the plasmon, is looked for only where the plasmon lies under 5 eV.", "At 633 nm, depending on the polarisation, it reflects 39% across c and 44% along c, a contrast of 5 points.", "Between 0.5 and 5 eV, a small sphere of it in water absorbs with its most prominent peak at 0.95 eV, where its cross-section for each volume is 10 μm² per μm³ and ε is −2.2 + 6.5i for the polarisation that absorbs most. By 5 eV that cross-section has risen further, to 44. The sphere's plasmon needs ε₁ near −3.5 and a small ε₂.", "From 0.71 eV to 0.80 eV the crystal is hyperbolic: ε₁ is negative for one polarisation and positive for another, and in both larger in size than ε₂. The loss matters least at 0.76 eV, where ε is −12 + 12i across c and 16 + 4.6i along c. Its lower end is set by the negative ε₁, and just beyond it ε is −15 + 15i across c. Its upper end is set by the negative ε₁, and just beyond it ε is −9.1 + 9.3i across c."]}, "run_times": {"this_property": ["r²SCAN+rVV10 single point with independent-particle optics (6 atoms, 540 k-points, 88 bands, k·p interpolation between the k-points): 44 s on 4 vCPUs (AMD EPYC)."]}}